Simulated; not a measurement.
{"formula": "Mg3BN3", "space_group": "P6_3/mmc", "property": "point defect", "of": {"defect": "Be on B's site"}, "method": {"name": "HSE06 supercell at one k-point, with the atoms held where r²SCAN left them after a search in PBEsol, and corrected for its size", "program": "VASP 6.6.1, with our DFT code for the band gap and the permittivities, and pydefect 0.10.1 for the correction", "known_error": "Only two deep acceptors' levels were checked, which were 0.06 and 0.13 eV deeper than measured; it binds localised holes less deeply than our study in r²SCAN, by up to 2 eV in the widest gaps."}, "notes": ["Charges from +1 to −1 were calculated, in a supercell of 126 atoms whose images lie 10.6 Å apart. There, at one mean-value k-point, away from Γ, VASP relaxed five defect structures with PBEsol, and then, with r²SCAN, the best at each charge that the defect held. A relaxation stops, often at its first step in the second functional, once it is predicted to gain under 4 meV more in the first or 8 meV in the second, and that gain is counted. One that runs out of steps may have up to 50 meV left. The size correction (after Kumagai and Oba) uses a static permittivity of 6.3 to 13.6 by axis.", "Only the nearest neighbours are listed, so longer bonds may be left out.", "The remaining notes are on the crystal's structure and ground state.", "The gap in r²SCAN is typically 20 to 30% too narrow, by our tests."], "caution": "Some of these results are doubtful; see the notes after them.", "values": {"host_band_gap_eV": 2.53, "stable_charges": [0, -1], "further_charges_may_be_stable": true, "transition_levels": [{"charges": "0/-1", "above_valence_band_eV": null, "below_conduction_band_eV": null}]}, "structure": {"cell": {"a": 3.535, "c": 16.006}, "sites": [["Mg", "2b", 0, 0, 0.25], ["Mg", "4f", "1/3", "2/3", 0.1227], ["B", "2a", 0, 0, 0], ["N", "2c", "1/3", "2/3", 0.25], ["N", "4e", 0, 0, 0.0837]], "relaxed_in": "r²SCAN", "starting_structure": "a measured one from the Crystallography Open Database"}, "ground_state": {"method": "r²SCAN", "program": "our DFT code", "energy_above_hull_meV_per_atom": 16, "magnetic_order": "none"}, "notes_on_the_results": {"notes": ["VASP then ran HSE06 on two of the defect's structures and on the perfect cell, with the atoms held. Those are the states that were stable in r²SCAN or might become so, and the hybrid hasn't tested any other charge. The valence-band top is the perfect cell's highest level, moved by r²SCAN's step from its k-point to the true top, and the gap of 2.5 eV is HSE06's by our DFT code.", "As the Fermi level rises through the gap, the defect's charge goes from 0 to −1. (0/−1) isn't settled: at a charge of 0, the study in r²SCAN, with self-interaction taken out, traps its hole, and the hybrid binds it less than that study does, and by under 0.6 eV if at all, on a structure from that study. It isn't known whether the defect can turn positive.", "Counting from the valence-band top, the study from r²SCAN's energies, in the same gap, has (0/−1) at 0.80 eV. That study's energy at a charge of 0 isn't plain r²SCAN's, whose self-interaction tends to spread a carrier. The trapped hole's energy is taken from its orbital, as calculated in the same structure without that carrier.", "At a charge of −1, it has 2 N at 1.51 Å, where B had 2 N at 1.34 Å.", "With self-interaction taken out, the study in r²SCAN traps a hole 0.80 eV from the valence-band top, at a charge of 0. Methods can differ by half an eV or more on such a carrier, even on one structure.", "These further numbers aren't settled. A state at a charge of 0 isn't counted, since a carrier is bound less than in r²SCAN with its self-interaction taken out. If it is counted, then by HSE06's own states, at 0 and −1, (0/−1) lies 0.38 eV above the valence-band top. The energy of so spread a hole depends on the cell. At its one k-point, the perfect crystal's highest filled level lies 0.06 eV below the valence-band top, and the hole gains up to 0.08 eV by exchange with itself.", "No starting structure put a second hole into the first one's distortion, so a state with two may lie lower than any here, which would deepen its level or add one.", "HSE06 often makes so wide a gap too narrow, by a few tenths of an eV or, in the widest, by over 2 eV, so levels may lie further from one edge or both than is given, and one just inside the true gap may be missed.", "The remaining notes are on the crystal's structure and ground state.", "Only estimates put some other structures of this formula higher, so one may still be lower. They rest partly on a stored DFT result in our DFT code's r²SCAN+rVV10, shifted by a fit to the scale of our DFT code's r²SCAN, and partly on a structure that a learned potential relaxed, and DFT didn't."]}, "run_times": {"this_property": ["Our DFT code, r²SCAN single point (14 atoms, 98 k-points): 6 s on 4 vCPUs (AMD EPYC).", "Our DFT code, HSE06 single point (14 atoms, 98 k-points): 17 s on 16 vCPUs (AMD EPYC).", "Our DFT code, r²SCAN single point with band energies (14 atoms, 128 k-points, bands at 4 k-points): 8 s on 4 vCPUs (AMD EPYC).", "Our DFT code, r²SCAN DFPT Γ-point phonons, permittivity and Born charges with their ground state (14 atoms, 128 k-points, further k-points of its own for the field's response): 18 s on 16 vCPUs (AMD EPYC).", "pydefect, finite-size charge corrections, 8 runs: 2 to 5 s each on 4 vCPUs (AMD EPYC), summing to 26 s.", "Its runs, timed or not, include those on the perfect crystal, and the semilocal search for the defect's structures."]}}